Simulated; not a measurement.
{"formula": "Cs3InPu2Br9", "space_group": "C2/m", "property": "relaxed structure and formation energy", "method": {"name": "r²SCAN+rVV10", "program": "dft", "known_error": "On compounds of Pa to Cm in our tests, with or without rVV10, it missed over 50 measured formation enthalpies by 0.07 to 0.08 eV per atom and 147 volumes by 2.2% on average."}, "notes": ["A learned potential took the relaxation's first steps, and DFT finished it. No distortion of lower symmetry was looked for, except any that an order of spins or orbitals brings, so the crystal may be unstable against one.", "The values with spin–orbit coupling rest on a further run, with no atom moved and the spins started along c. All the others leave it out. With Pa to Cm we haven't tested the coupling's effect on the formation energy against measurement, and it can differ much between functionals and between programs.", "The hull is built from a list of measured and predicted phases of these elements, in the same method. Most of those were relaxed by a learned potential and then loosely by DFT, which in a few left the potential's cell as it was.", "In our tests the cohesive energies of Th to Cm missed by up to 1 eV per atom.", "The density takes Pu's mass number as 244.", "The states at the Fermi level are averaged over about 0.1 eV.", "A label such as Cs1 counts that element's sites, in the structure's order.", "The formation energy is relative to bcc Cs, fcc In, distorted δ-Pu (not its usual form, antiferromagnetic in r²SCAN+rVV10, unlike the real metal) and solid Br₂.", "Our list of phases has no other structure of this formula, so none was compared.", "A partly filled 5f shell has several states in r²SCAN, and a calculation can end in one that is up to 0.1 eV per atom above the lowest, with another gap and another ranking of the magnetic orders. In our tests, r²SCAN's volumes for metals with moments on plutonium ran from 6% too small to 10% too large. An order of the 5f electrons can distort a crystal far more here than it really does: in our tests it strained a cubic one by 3.5%.", "The moments on plutonium are the spins alone, without the orbital moment, which opposes the spin and is usually as large or larger. The real moments on plutonium, and their order, may be quite different, and in many such metals they vanish. With five 5f electrons plutonium's real moment is about 1 μB at most, and with six it is zero, so a larger spin here doesn't mean a larger real moment.", "Plutonium has no stable isotope, so this crystal is radioactive.", "Without a U, r²SCAN+rVV10 can turn an insulating oxide or halide with moments into a metal.", "r²SCAN+rVV10 can give a metal moments that are too large, or that the real one lacks, and can choose the wrong order."], "caution": "Some of these results are doubtful; see the notes after them.", "structure": {"cell": {"a": 14.33, "b": 8.232, "c": 10.431, "beta": 91.57}, "sites": [["Cs", "2a", 0, 0, 0], ["Cs", "4i", 0.3362, 0, 0.3409], ["In", "2c", 0, 0, 0.5], ["Pu", "4i", 0.3282, 0, 0.8337], ["Br", "2b", 0, 0.5, 0], ["Br", "4e", 0.25, 0.25, 0], ["Br", "4i", 0.1449, 0, 0.7191], ["Br", "8j", 0.1122, 0.2521, 0.3392]], "relaxed_in": "r²SCAN+rVV10", "before_relaxation": {"source": "a calculated one from the Alexandria database", "space_group": "P-3m1", "cell": {"a": 8.461, "c": 10.467}, "sites": [["Cs", "1a", 0, 0, 0], ["Cs", "2d", "1/3", "2/3", 0.3632], ["In", "1b", 0, 0, 0.5], ["Pu", "2d", "1/3", "2/3", 0.8403], ["Br", "3e", 0.5, 0, 0], ["Br", "6i", 0.1727, 0.8273, 0.6817]]}}, "values": {"formation_energy_eV_per_atom": -1.801, "energy_above_hull_meV_per_atom": 95, "cohesive_energy_eV_per_atom": 3.52, "band_gap_eV": 0.0, "states_at_fermi_level_per_eV_per_atom": 0.45, "unenhanced_sommerfeld_coefficient_mJ_per_K2_per_mol_of_atoms": 1.05, "density_g_per_cm3": 4.65, "volume_Å3_per_atom": 41.0, "magnetic_order": "ferromagnetic", "kind_of_order_is_decided_in_this_method": false, "net_moment_μB_per_formula_unit": 11.0, "formation_energy_with_spin_orbit_eV_per_atom": -1.769, "band_gap_with_spin_orbit_eV": 0.0, "states_at_fermi_level_with_spin_orbit_per_eV_per_atom": 0.51, "dimensions_of_bonding": 3, "is_polar": false, "nearest_neighbours_Å": {"Pu–Br": 2.86, "In–Br": 3.05, "Cs–Br": 3.64}, "neighbours": {"Cs1": "12 Br (2 at 3.64 and 10 at 4.12 to 4.37 Å, the nearest two 180° apart) [CsBr₁₂ cuboctahedron]", "Cs2": "11 Br at 3.82 to 4.45 Å [1 more Br at 4.86 Å]", "In": "6 Br (2 at 3.05 and 4 at 3.14 Å) [InBr₆ octahedron, angles 83 to 97°]", "Pu": "6 Br at 2.86 to 2.97 Å [PuBr₆ octahedron, angles 83 to 96°]", "Br1 and Br2": "2 Pu at 2.93 to 2.97 Å (180° apart) and 4 Cs at 4.12 to 4.31 Å", "Br3": "1 Pu at 2.86 Å, 1 In at 3.05 Å and 3 Cs (1 at 3.64 and 2 at 4.17 Å)", "Br4": "1 Pu at 2.87 Å, 1 In at 3.14 Å and 4 Cs at 3.82 to 4.45 Å"}, "lowest_mixture_of_other_formulas": [{"formula": "Cs3PuBr6", "space_group": "P2_1/c", "share_of_atoms": 0.533, "formation_energy_eV_per_atom": -2.055, "structure_is_by_analogy": true}, {"formula": "CsPu2Br7", "space_group": "Pnma", "share_of_atoms": 0.4, "formation_energy_eV_per_atom": -1.999, "structure_is_by_analogy": true}, {"formula": "In", "share_of_atoms": 0.067}], "energy_above_that_mixture_meV_per_atom": 95}, "notes_on_the_results": {"notes": ["The crystal's relaxation moved far from the starting structure.", "The crystal's relaxation began in space group P-3m1 with 15 atoms in the primitive cell, and didn't keep that symmetry.", "Through its 6 Br, In shares corners with 6 Pu. Through its 6 Br, Pu shares corners with 3 In and 3 Pu (Pu–Br–Pu 180°). That count leaves out Cs.", "The magnetic order is undecided, since the lowest states are too close to rank with confidence.", "The starting structure's symmetry leaves electrons in a partly filled degenerate level, so strains that split it were tried too, and led to this state.", "Spin–orbit coupling, which the search of orders leaves out, splits an f shell's levels by itself, so the real crystal may gain nothing by distorting.", "Any gap is under 0.05 eV. Its Fermi level lies about 0.1 eV above a gap of about 0.4 eV, with 1 electron between them for every 15 atoms. DFT can miss strong correlation in the 5f bands of plutonium, so the real states at the Fermi level may be quite different."]}, "run_times": {"relaxation_and_ground_state": ["The learned potential PET-OMat, first guess at the structure, which DFT may not use (15 atoms): 7 s on 4 vCPUs (AMD EPYC).", "r²SCAN+rVV10 single point, 2 runs (15 atoms, spin-polarised): 78 s (36 k-points, light settings) and 1.9 min (18 k-points) on 4 vCPUs (Intel Xeon).", "r²SCAN+rVV10 single point, 17 runs (spin-polarised, light settings): from 35 s (15 atoms, 4×4×4 k-mesh) to 3.2 min (30 atoms, 24 k-points) on 16 vCPUs, summing to 26 min.", "r²SCAN+rVV10 relaxation, 7 runs (spin-polarised): from 3.3 min (15 atoms, 144 k-points, 2 steps) to 40 min (30 atoms, 72 k-points, 10 steps) on 16 vCPUs, summing to 90 min.", "r²SCAN+rVV10 single point with band energies, 2 runs (15 atoms, 144 k-points, spin-polarised): 4.9 min (bands at 113 k-points) and 5.0 min (bands at 35 k-points) on 16 vCPUs (Intel Xeon).", "r²SCAN+rVV10 single point with density of states (15 atoms, 36 k-points, 288-point k-mesh for the density of states, spin-polarised): 75 s on 16 vCPUs (AMD EPYC).", "r²SCAN+rVV10+SOC single point with density of states (15 atoms, 36 k-points, 288-point k-mesh for the density of states): 30 min on 16 vCPUs (Intel Xeon).", "Together these used 42 vCPU-hours."]}}